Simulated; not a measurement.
{"formula": "Li2Sr3Tl", "space_group": "P-3m1", "property": "plasma frequency and Fermi velocity", "method": {"name": "r²SCAN", "program": "The DFT code and BoltzTraP2 26.3.1", "known_error": "In our tests on 28 metals, its plasma frequencies missed the measured ones by 13% in the median and were mostly too high, most of all in the magnets Fe and FeSn, at 1.7 and 2.6 times the measured."}, "notes": ["BoltzTraP2 interpolated the bands from 9551 irreducible k-points. The sums over the Fermi surface are at 300 K, without spin–orbit coupling. The plasma frequency is Drude's, unscreened. All electrons are taken to have one mean free path λ, which isn't calculated. Correlations that make electrons heavier are left out."], "values": {"plasma_frequency_eV": 2.08, "rms_fermi_velocity_1e5_m_per_s": 2.9, "resistivity_times_mean_free_path_1e-16_ohm_m2": 35.8, "lowest_plasma_frequency_eV": 2.05, "highest_plasma_frequency_eV": 2.09, "resistivity_times_mean_free_path_along_best_axis_1e-16_ohm_m2": 34.7, "resistivity_times_mean_free_path_along_worst_axis_1e-16_ohm_m2": 38.0}, "structure": {"cell": {"a": 5.848, "c": 14.401}, "sites": [["Li", "1a", 0, 0, 0], ["Li", "1b", 0, 0, 0.5], ["Li", "2d", "1/3", "2/3", 0.1703], ["Sr", "2c", 0, 0, 0.2598], ["Sr", "2d", "1/3", "2/3", 0.4184], ["Sr", "2d", "1/3", "2/3", 0.9077], ["Tl", "2d", "1/3", "2/3", 0.6646]], "relaxed_in": "r²SCAN", "starting_structure": "a calculated one from the Alexandria database"}, "ground_state": {"method": "r²SCAN", "program": "dft", "energy_above_hull_meV_per_atom": 21, "magnetic_order": "none"}, "notes_on_the_results": {"notes": ["The plasma frequency is 2.09 eV in the ab plane and 2.05 along c, with a root mean square of 2.08. On their own k-mesh, these sums have 0.70 states per eV and atom at the Fermi level.", "The resistivity times λ is 34.7 × 10⁻¹⁶ Ω m² in the ab plane and 38.0 along c, with a harmonic mean of 35.8."]}, "run_times": {"this_property": ["r²SCAN single point with band energies, 22 runs (12 atoms, 144 k-points): from 7 s (bands at 68 k-points) to 97 s (bands at 1,194 k-points) on 16 vCPUs (Intel Xeon), summing to 20 min.", "BoltzTraP2, band interpolation and Boltzmann transport, 5 runs (12 atoms): from 2 s (8 bands, 31 irreducible k-points) to 7 s (8 bands, 1,103 irreducible k-points) on 4 vCPUs (AMD EPYC), summing to 16 s.", "BoltzTraP2, band interpolation and Boltzmann transport, 2 runs (12 atoms, 8 bands): 42 s (3,297 irreducible k-points) and 6.6 min (9,551 irreducible k-points) on 32 vCPUs.", "Together these used 9.1 vCPU-hours."]}}